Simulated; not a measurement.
{"formula": "CaAgZnSn2", "space_group": "I-4m2", "property": "orbital make-up of the electronic states", "method": {"name": "r²SCAN, with Löwdin's projections of the states", "program": "our DFT code", "known_error": "In our tests on 61 crystals, our DFT code and VASP agreed within 0.05 eV on a centre and 1 point on a share nine times in ten, but another choice of orbitals often changes a share by 10 to 60% of itself, and typically moves a centre by 0.1 eV, or by 0.3 for an early metal's d and 0.7 for a metal's p."}, "notes": ["Our DFT code projects the states on free atoms' orbitals, made orthogonal by Löwdin's method, and our own script averages over energy, so counts and shares are approximate.", "A shell's centre is the mean energy of the middle 80% of its filled states, over all its element's atoms, and its marks are the means around their 10% and 90% points. Its count includes its share of the bonds, so a formally empty shell has one too.", "In our tests against measurement (in arXiv:1505.05245 and arXiv:2007.11150), r²SCAN put the d states of Zn and Cd 1.6 to 3.2 eV too high.", "Energies are from the Fermi level, and states are counted down to −12 eV, or −17 for Zn 3d, Sn 5s and Sn 5p. A shell may have gaps between its marks, so its centre is a mean and needn't be a level. Weight in a distant band can pull a mark far out, and the centre too.", "Densities of states are of both spins, and are converged to about 5%, except beside narrow peaks and in dips. Those at the Fermi level are averaged over about 0.1 eV, so beside a steep edge they take in its tail.", "The rest of the states lies in shells that aren't named, such as most elements' outer s, or in no orbital, as between the atoms. Most metals' empty p shells aren't projected on, so their neighbours' counts and shares take in part of that weight.", "The empty d shell of Ca is projected on for the shares, and not for the counts.", "The d shell of Ca is wide enough to take in part of the neighbours' states, so its weight at the Fermi level can be too high.", "These states are calculated without spin–orbit coupling, which would split Sn 5p.", "The remaining notes are on the crystal's structure and ground state.", "r²SCAN puts grey tin, the reference for Sn, about 0.1 eV per atom too far below white tin, the metal (against the real difference in Mehl et al., arXiv:2010.07168). So a metal's formation energy can be about 0.1 eV too high for each Sn atom, as our fit to measured intermetallics also finds, with a wide scatter. That changes its energy above the hull only where elemental Sn is a competing phase."], "values": {"filled_shells": {"Ag 4d": {"electrons_per_atom": 9.8, "centre_eV": -5.43, "lower_mark_eV": -6.0, "upper_mark_eV": -4.3}, "Zn 3d": {"electrons_per_atom": 10.0, "centre_eV": -7.83, "lower_mark_eV": -8.1, "upper_mark_eV": -7.5}, "Sn 5s": {"electrons_per_atom": 1.6, "centre_eV": -7.9, "lower_mark_eV": -9.8, "upper_mark_eV": -2.9}, "Sn 5p": {"electrons_per_atom": 3.6, "centre_eV": -2.89, "lower_mark_eV": -6.4, "upper_mark_eV": -0.8}}, "states_at_the_fermi_level_per_eV_per_atom": 0.2, "mean_states_per_eV_per_atom_in_ranges_from_the_fermi_level": {"−1.5 to 0 eV": 0.33, "−0.3 to 0 eV": 0.2, "0 to 0.3 eV": 0.21, "0 to 1.5 eV": 0.32}, "shares_at_the_fermi_level_percent": {"Sn 5p": 59, "Ca 3d": 17, "Sn 5s": 5, "Ag 4d": 5, "Zn 3d": 1, "the rest": 13}, "states_at_the_fermi_level_per_eV_per_atom_of_its_element": {"Ca 3d": 0.17, "Ag 4d": 0.049, "Zn 3d": 0.006, "Sn 5s": 0.027, "Sn 5p": 0.3}}, "structure": {"cell": {"a": 4.494, "c": 11.896}, "sites": [["Ca", "2a", 0, 0, 0], ["Ag", "2c", 0, 0.5, 0.25], ["Zn", "2d", 0, 0.5, 0.75], ["Sn", "4e", 0, 0, 0.3827]], "relaxed_in": "r²SCAN", "starting_structure": "a calculated one from the Alexandria database"}, "ground_state": {"method": "r²SCAN", "program": "our DFT code", "energy_above_hull_meV_per_atom": 48, "magnetic_order": "none"}, "notes_on_the_results": {"notes": ["Within 1.5 eV of the Fermi level the density of states, per eV and atom and averaged over about 0.1 eV, is highest (0.52) at the lower end of that range. Within 1.5 eV of the Fermi level it is lowest (0.19) at +0.45 eV."]}, "run_times": {"this_property": ["Our DFT code, r²SCAN single point with density of states, 2 runs (5 atoms, 9×9×9 k-mesh, 16×16×16 k-mesh for the density of states): 20 to 21 s each on 16 vCPUs (AMD EPYC).", "Of these, the runs added for the analysis of the shells (methods run: r²SCAN) used 5.6 vCPU-minutes.", "Of these, the runs added for the analysis of the Fermi level (methods run: r²SCAN) used 5.3 vCPU-minutes.", "A calculation may also rest on runs that weren't added for it."]}}